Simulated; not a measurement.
{"formula": "Gd2RuB6", "space_group": "Pbam", "property": "plasma frequency and Fermi velocity", "method": {"name": "r²SCAN", "program": "The DFT code and BoltzTraP2 26.3.1", "known_error": "In our tests on 28 metals, its plasma frequencies missed the measured ones by 13% in the median and were mostly too high, most of all in the magnets Fe and FeSn, at 1.7 and 2.6 times the measured."}, "notes": ["BoltzTraP2 interpolated the bands from 252 irreducible k-points. The sums over the Fermi surface are at 300 K, without spin–orbit coupling. The plasma frequency is Drude's, unscreened. All electrons are taken to have one mean free path λ, which isn't calculated. Correlations that make electrons heavier are left out.", "These are the figures of the magnetic order that is given, and can change much with that order.", "The remaining notes are on the crystal's structure and ground state.", "r²SCAN can choose the wrong magnetic order in a metal."], "caution": "The crystal's structure or ground state is in some doubt; see the notes after the results.", "structure": {"cell": {"a": 9.217, "b": 11.56, "c": 3.696}, "sites": [["Gd", "4g", 0.0556, 0.1265, 0], ["Gd", "4g", 0.1755, 0.4133, 0], ["Ru", "4g", 0.1383, 0.6786, 0], ["B", "4h", 0.014, 0.287, 0.5], ["B", "4h", 0.0543, 0.5681, 0.5], ["B", "4h", 0.1152, 0.9681, 0.5], ["B", "4h", 0.1334, 0.8135, 0.5], ["B", "4h", 0.21, 0.232, 0.5], ["B", "4h", 0.2464, 0.5801, 0.5]], "relaxed_in": "r²SCAN", "starting_structure": "a calculated one from the Open Quantum Materials Database"}, "values": {"plasma_frequency_eV": 1.51, "rms_fermi_velocity_1e5_m_per_s": 3.78, "resistivity_times_mean_free_path_1e-16_ohm_m2": 88.2, "lowest_plasma_frequency_eV": 1.15, "highest_plasma_frequency_eV": 1.74, "resistivity_times_mean_free_path_along_best_axis_1e-16_ohm_m2": 70.1, "resistivity_times_mean_free_path_along_worst_axis_1e-16_ohm_m2": 125, "spin_polarisation_of_current_percent": 49}, "ground_state": {"method": "r²SCAN", "program": "dft", "energy_above_hull_meV_per_atom": 0, "magnetic_order": "ferromagnetic", "kind_of_order_is_decided_in_this_method": false}, "notes_on_the_results": {"notes": ["The plasma frequency is 1.74 eV along a, 1.56 along b and 1.15 along c, with a root mean square of 1.51.", "The resistivity times λ is 70.1 × 10⁻¹⁶ Ω m² along a, 84.9 along b and 125 along c, with a harmonic mean of 88.2.", "The mean plasma frequency is 1.30 eV for the majority spin and 0.76 eV for the minority spin, which add in squares. In these sums the two spins have 0.05 and 0.01 states per eV and atom, with root-mean-square velocities of 3.61 and 4.47 × 10⁵ m/s. With one relaxation time, the current's spin polarisation is 49%, in favour of the majority spin.", "The remaining notes are on the crystal's structure and ground state.", "The magnetic order is undecided, since the lowest states are too close to rank with confidence."]}, "run_times": {"this_property": ["r²SCAN single point with band energies, 8 runs (36 atoms, 216 k-points, spin-polarised): from 77 s (bands at 46 k-points) to 2.8 min (bands at 160 k-points) on 16 vCPUs (AMD EPYC), summing to 16 min.", "BoltzTraP2, band interpolation and Boltzmann transport, 3 runs (36 atoms, 10 bands): from 3 s (252 irreducible k-points) to 4 s (105 irreducible k-points) on 4 vCPUs (AMD EPYC), summing to 11 s.", "Together these used 4.2 vCPU-hours."]}}